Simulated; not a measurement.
{"formula": "Cs4HClF2", "space_group": "P2/m", "property": "band gap", "method": {"name": "HSE06, without phonons or spin–orbit coupling, but for the values that name the coupling", "program": "dft"}, "notes": ["Coordinates of k are in the reciprocal axes of the conventional cell."], "structure": {"cell": {"a": 7.669, "b": 4.409, "c": 7.815, "beta": 109.01}, "sites": [["Cs", "2m", 0.2284, 0, 0.7147], ["Cs", "2n", 0.2487, 0.5, 0.2766], ["H", "1a", 0, 0, 0], ["Cl", "1e", 0.5, 0.5, 0], ["F", "1f", 0, 0.5, 0.5], ["F", "1g", 0.5, 0, 0.5]], "relaxed_in": "r²SCAN+rVV10", "starting_structure": "a calculated one from the Alexandria database"}, "values": {"band_gap_eV": 4.37, "gap_type": "indirect", "valence_top_at": "zone-boundary point k = (0.5, 0.5, 0)", "conduction_bottom_at": "Γ", "least_direct_gap_eV": 4.48, "least_direct_gap_at": "zone-boundary point k = (0.5, 0.5, −0.5)", "band_gap_with_spin_orbit_eV": 4.37}, "ground_state": {"method": "r²SCAN+rVV10", "program": "dft", "energy_above_hull_meV_per_atom": 37, "band_gap_eV": 3.55, "magnetic_order": "none"}, "notes_on_the_results": {"notes": ["Spin–orbit coupling doesn't change the gap in r²SCAN on this structure, and so is taken not to change HSE06's."], "on_the_method": {"known_error": "In our tests on ten ionic halides to which it gave 4 to 6 eV, HSE06 was 1.1 to 2.6 eV narrower than the measured band gap."}}, "run_times": {"this_property": ["HSE06 single point with band energies (8 atoms, 30 k-points, bands at 8 k-points): 10 s on 16 vCPUs (Intel Xeon).", "r²SCAN single point, 2 runs (8 atoms): 6 s (36 k-points) and 20 s (144 k-points) on 4 vCPUs (Intel Xeon).", "r²SCAN single point with band energies (8 atoms, 36 k-points, bands at 109 k-points): 7 s on 16 vCPUs (Intel Xeon).", "r²SCAN single point with band energies (8 atoms, 36 k-points, bands at 56 k-points): 22 s on 4 vCPUs (Intel Xeon).", "r²SCAN+SOC single point with band energies (8 atoms, 36 k-points, with a search for the band edges over many further k-points): 10 s on 16 vCPUs (Intel Xeon).", "Together these used 10 vCPU-minutes.", "Of these, the runs added for a study of the band edges with spin–orbit coupling (methods run: r²SCAN, r²SCAN+SOC) used 7.7 vCPU-minutes.", "A calculation may also rest on runs that weren't added for it."]}}